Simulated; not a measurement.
{"formula": "Ba3Sc4O9", "space_group": "R-3m", "property": "effective masses", "method": {"name": "r²SCAN without spin–orbit coupling or phonons, as the bare bands' conductivity masses, averaged over each edge's carriers at 300 K", "program": "The DFT code and BoltzTraP2 26.3.1", "known_error": "In our tests against HSE06 with spin–orbit coupling, r²SCAN's mean masses were 8% off for the electrons of 12 semiconductors and 13% off for the holes of nine, which were mostly too light."}, "notes": ["A carrier's mass is the harmonic mean over directions.", "The distance to the next band is the least at one k-point, among the states within 0.1 eV of the edge.", "Coordinates of k are in the reciprocal axes of the conventional cell.", "The remaining notes are on the crystal's structure and ground state.", "The gap in r²SCAN is typically 20 to 30% too narrow, by our tests."], "structure": {"cell": {"a": 5.789, "c": 23.818}, "sites": [["Ba", "3a", 0, 0, 0], ["Ba", "6c", 0, 0, 0.4211], ["Sc", "6c", 0, 0, 0.1578], ["Sc", "6c", 0, 0, 0.2821], ["O", "9e", 0.5, 0, 0], ["O", "18h", 0.1614, 0.8386, 0.7769]], "relaxed_in": "r²SCAN", "starting_structure": "a calculated one, made by putting other elements into a structure from the Materials Project or the Crystallography Open Database and relaxing it with the learned potential PET-OMat"}, "values": {"electron_mass_mₑ": 2.1, "electron_masses_by_direction_mₑ": {"in the ab plane": 2.7, "along c": 1.5}, "electron_density_of_states_mass_mₑ": 4.7, "effective_density_of_conduction_states_at_300_K_per_cm3": 2.5e+20, "conduction_bottom_at": "zone-boundary point k = (0.5, 0, 0.5)", "distance_to_the_next_conduction_band_eV": 0.37, "hole_mass_mₑ": 1.4, "hole_masses_by_direction_mₑ": {"in the ab plane": 1.1, "along c": 3.4}, "hole_density_of_states_mass_mₑ": 1.5, "effective_density_of_valence_states_at_300_K_per_cm3": 4.6e+19, "valence_top_at": "zone-boundary point k = (0, 0, 1.5)", "distance_to_the_next_valence_band_eV": 0.1}, "ground_state": {"method": "r²SCAN", "program": "dft", "energy_above_hull_meV_per_atom": 0, "magnetic_order": "none"}, "run_times": {"this_property": ["r²SCAN single point with band energies (16 atoms, 49 k-points, bands at 32 k-points): 8 s on 4 vCPUs (AMD EPYC).", "r²SCAN single point with band energies, 4 runs (16 atoms, 49 k-points): from 6 s (bands at 131 k-points) to 22 s (bands at 320 k-points) on 16 vCPUs, summing to 49 s.", "BoltzTraP2, band interpolation and Boltzmann transport (16 atoms, 12 bands, 334 irreducible k-points): 10 s on 4 vCPUs (AMD EPYC).", "Together these used 14 vCPU-minutes."]}}